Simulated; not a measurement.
{"formula": "LiO2", "space_group": "Pbca", "property": "band gap", "method": {"name": "HSE06, without phonons or spin–orbit coupling", "program": "dft", "known_error": "We have no test on such magnets, and in our tests on 44 magnetic insulators of 3d metals HSE06 missed the measured gap by 0.7 eV on average."}, "notes": ["Coordinates of k are in the reciprocal axes of the conventional cell.", "The remaining notes are on the crystal's structure and ground state.", "r²SCAN can choose the wrong magnetic order, or give one to a crystal that really has none."], "caution": "The crystal's structure or ground state is in some doubt; see the notes after the results.", "structure": {"cell": {"a": 4.797, "b": 4.857, "c": 4.929}, "sites": [["Li", "4a", 0, 0, 0], ["O", "8c", 0.0882, 0.0932, 0.451]], "relaxed_in": "r²SCAN", "starting_structure": "a guess, made by putting other elements into another crystal's structure, and relaxing or resizing it with learned potentials"}, "values": {"band_gap_eV": 2.14, "gap_type": "indirect", "valence_top_at": "zone-boundary point k = (0, 0, 0.5)", "conduction_bottom_at": "zone-boundary point k = (0.5, 0.5, 0.5)", "least_direct_gap_eV": 2.27, "least_direct_gap_at": "zone-boundary point k = (0, 0, 0.5)", "sizes_of_the_largest_moments_within_atomic_spheres_μB": {"O": 0.31}}, "ground_state": {"method": "r²SCAN", "program": "dft", "energy_above_hull_meV_per_atom": 79, "band_gap_eV": 0.36, "magnetic_order": "antiferromagnetic", "kind_of_order_is_decided_in_this_method": false}, "notes_on_the_results": {"notes": ["The remaining notes are on the crystal's structure and ground state.", "The crystal's relaxation began in space group Pa-3 with 12 atoms in the primitive cell, and didn't keep that symmetry.", "Another structure of this formula, one from the Materials Project in space group Pnnm, lies 39 meV per atom below the crystal.", "The magnetic order is undecided, since the lowest states are too close to rank with confidence."]}, "run_times": {"this_property": ["HSE06 single point with band energies (12 atoms, 54 k-points, bands at 6 k-points, spin-polarised): 25 s on 16 vCPUs (AMD EPYC)."]}}